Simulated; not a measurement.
{"material": "a (001) superlattice of rock-salt SrO and BaO, with 2 and 2 planes of cations in turn, stress-free", "wanted": "its energy against competing phases", "series": ["a (001) superlattice of rock-salt SrO and BaO, stress-free: the number of planes of each changes", "a (hkl) superlattice of rock-salt SrO and BaO, with 2 and 2 planes of cations in turn, stress-free: the layers' plane changes"], "method": "Plane-wave PAW DFT in VASP 6.6.1 (a patched build, r10), at 0 K and without spin, in a neutral periodic cell, Sr₄Ba₄O₈. It has a cutoff of 600 eV, mostly the GW potentials, a correction for Pulay stress, and 18 k-points, moved a quarter of a step off Γ. The learned potential PET-MAD searched for distortions from 34 shaken starts, and PBEsol relaxed its lowest minimum. Each functional relaxed the atoms and the lattice itself, and went on downhill wherever a vibration at Γ was unstable, alone or with a strain, whose stiffness was taken from the learned potential. So only distortions with this cell's period were tried. Each other phase has its own search and relaxations, in a cell and on a k-mesh of its own. HSE06's energies are for the r²SCAN+rVV10 structures, as PBEsol's on a fine k-mesh plus the hybrid's change from it on a coarse one.", "definitions": "A formula unit is that of the undoped host, SrO, with its share of any added or missing atoms. Energies have no zero-point or thermal part, and no surfaces. A cell's framework is the bonds of the cations on Sr's sites, up to 1.3 times each one's mean length. The cell counts as its phase while it keeps most of the ideal framework's bonds, gains few others, and keeps roughly its shape, so it may be tilted, distorted, or rebuilt around a dopant. Coordinations are Hoppe's effective ones. Other compounds of these elements, which weren't tried, may lie lower.", "known_errors": ["Against measurements, where the first method is judged by marks that were set beforehand.", "Whether (Be,Mg)O films grow as rock salt or as wurtzite, in r²SCAN+rVV10, PBEsol, the LDA and HSE06: it's right in 2, 2, 2 and 2 of 2 (mark 100%). That passes.", "No superlattice has a check against measurements.", "No energy of splitting has a check against measurements.", "In four cases, finer k-meshes moved these energies by up to 1.5 meV per formula unit (6% of that difference), and HSE06's by up to 4 meV (1% of that one).", "The learned potential slightly favours polar forms. Of the first 135 cells that were searched again from another seed, two ended lower, by 1 and 4 meV per formula unit. "], "a_formula_unit_could_split_into": {"rock-salt SrO": 0.5, "rock-salt BaO": 0.5}, "its energy over the compounds into which it could split, in meV per formula unit": {"r²SCAN+rVV10": 59.7, "PBEsol": 50.7, "LDA": 56.1, "HSE06": 54.5, "methods_agree_on_the_sign": "yes"}, "each_phase_in_r²SCAN+rVV10": {"rock-salt": {"space_group": "P4/nmm", "a_b_c_A": [5.345, 5.345, 5.351], "volume_per_formula_unit_A3": 38.22, "mean_bond_A_and_coordination": {"Sr": [2.618, 5.9], "Ba": [2.7, 5.8]}, "framework's_bonds": {"ideal": 48, "lost": 0, "new": 0}, "largest_shift_from_an_ideal_site_A": 0.19, "HSE06_gap_eV": 3.53}, "rock-salt SrO": {"space_group": "Fm-3m", "a_b_c_A": [5.142, 5.142, 5.142], "volume_per_formula_unit_A3": 33.99, "mean_bond_A_and_coordination": {"Sr": [2.571, 6.0]}, "framework's_bonds": {"ideal": 48, "lost": 0, "new": 0}, "largest_shift_from_an_ideal_site_A": 0.0, "HSE06_gap_eV": 4.81}, "rock-salt BaO": {"space_group": "Fm-3m", "a_b_c_A": [5.521, 5.521, 5.521], "volume_per_formula_unit_A3": 42.08, "mean_bond_A_and_coordination": {"Ba": [2.761, 6.0]}, "framework's_bonds": {"ideal": 48, "lost": 0, "new": 0}, "largest_shift_from_an_ideal_site_A": 0.0, "HSE06_gap_eV": 3.31}}, "run_times": ["a search with the learned potential PET-MAD, 3 runs (16 atoms): 40 to 47 s each on 16 vCPUs (AMD EPYC).", "PBEsol relaxation in VASP, 6 runs (16 atoms): 122 to 230 s each on 16 vCPUs (AMD EPYC, Intel Xeon).", "PBEsol forces on displaced atoms in VASP, 3 runs (16 atoms): 356 to 1,060 s each on 16 vCPUs (AMD EPYC).", "r²SCAN+rVV10 relaxation in VASP, 3 runs (16 atoms): 925 to 1,218 s each on 16 vCPUs (AMD EPYC).", "PBEsol permittivity and Born charges by perturbation theory in VASP, 4 runs (16 atoms): 645 to 1,070 s each on 16 vCPUs (AMD EPYC, Intel Xeon).", "r²SCAN+rVV10 forces on displaced atoms in VASP, 4 runs (16 atoms): 663 to 1,448 s each on 16 vCPUs (AMD EPYC).", "r²SCAN+rVV10 relaxation under constant forces in VASP (16 atoms): 763 s on 16 vCPUs (Intel Xeon).", "r²SCAN+rVV10 levels on a fine mesh in VASP (16 atoms): 801 s on 16 vCPUs (AMD EPYC).", "PBEsol relaxation under constant forces in VASP (16 atoms): 166 s on 16 vCPUs (Intel Xeon).", "PBEsol levels on a fine mesh in VASP, 4 runs (16 atoms): 141 to 304 s each on 16 vCPUs (AMD EPYC, Intel Xeon).", "LDA relaxation in VASP, 3 runs (16 atoms): 287 to 507 s each on 16 vCPUs (AMD EPYC).", "LDA forces on displaced atoms in VASP, 3 runs (16 atoms): 158 to 439 s each on 16 vCPUs (AMD EPYC, Intel Xeon).", "LDA permittivity and Born charges by perturbation theory in VASP (16 atoms): 548 s on 16 vCPUs (Intel Xeon).", "LDA relaxation under constant forces in VASP (16 atoms): 177 s on 16 vCPUs (Intel Xeon).", "LDA levels on a fine mesh in VASP (16 atoms): 282 s on 16 vCPUs (Intel Xeon).", "HSE06 single point in VASP, 3 runs (16 atoms): 338 to 749 s each on 32 vCPUs (AMD EPYC).", "dielectric-dependent hybrid single point in VASP (16 atoms): 581 s on 32 vCPUs (AMD EPYC)."]}